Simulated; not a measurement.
{"formula": "K5AgO2Se", "space_group": "P4/mmm", "property": "electric field gradients and quadrupole couplings", "method": {"name": "r²SCAN+rVV10", "program": "dft", "known_error": "In our tests on 74 crystals, 83 quadrupole couplings of various elements lay typically 10% from the measured ones, and within 25% four times in five, though small ones can be far off."}, "notes": ["The gradients are for atoms at rest. Vzz is the tensor's principal value of largest size. A coupling is the size of eQVzz/h, for the isotope's tabulated quadrupole moment Q (Stone, IAEA, INDC(NDS)-0833, 2021). A site's number counts its element's sites in the structure's order.", "The remaining notes are on the crystal's structure and ground state.", "r²SCAN+rVV10 puts Cu's and Ag's filled d levels too high, so such a compound's gap is typically 0.6 to 1.1 eV too narrow, and can close."], "values": {"sites": {"K1": {"Vzz_1e21_V_per_m2": -5.32, "asymmetry": 0.0, "Vzz_axis": "along c (towards a neighbouring O)", "isotope": "39K", "quadrupole_coupling_size_MHz": 7.75, "highest_NQR_line_MHz": 3.88}, "K2": {"Vzz_1e21_V_per_m2": -5.91, "asymmetry": 0.02, "Vzz_axis": "at right angles to c (towards a neighbouring O)", "isotope": "39K", "quadrupole_coupling_size_MHz": 8.62, "highest_NQR_line_MHz": 4.31}, "Ag": {"Vzz_1e21_V_per_m2": -26.1, "asymmetry": 0.0}, "O": {"Vzz_1e21_V_per_m2": 8.76, "asymmetry": 0.0, "isotope": "17O", "quadrupole_coupling_size_MHz": 5.42, "highest_NQR_line_MHz": 1.63}, "Se": {"Vzz_1e21_V_per_m2": 0.45, "asymmetry": 0.0}}}, "structure": {"cell": {"a": 5.222, "c": 9.167}, "sites": [["K", "1a", 0, 0, 0], ["K", "4i", 0, 0.5, 0.2457], ["Ag", "1b", 0, 0, 0.5], ["O", "2g", 0, 0, 0.2815], ["Se", "1c", 0.5, 0.5, 0]], "relaxed_in": "r²SCAN+rVV10", "starting_structure": "a calculated one from the Open Quantum Materials Database"}, "ground_state": {"method": "r²SCAN+rVV10", "program": "dft", "energy_above_hull_meV_per_atom": 0, "magnetic_order": "none"}, "run_times": {"this_property": ["r²SCAN+rVV10 single point with electric field gradients (9 atoms, 150 k-points): 17 s on 4 vCPUs (Intel Xeon)."]}}